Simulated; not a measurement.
{"formula": "Rb2SbB3O8", "space_group": "P2_1/c", "property": "point defect", "of": {"defect": "interstitial B"}, "method": {"name": "r²SCAN supercell at one k-point, searched from several starting structures in PBEsol, corrected for its size, and set against HSE06's band edges", "program": "VASP 6.6.1, with our DFT code for the band edges and the permittivity, and pydefect 0.10.1 for the correction"}, "notes": ["Charges from +3 to −1 were calculated, in a supercell of 112 atoms whose images lie 11.5 Å apart. There, at one mean-value k-point, away from Γ, VASP relaxed ten defect structures with PBEsol, and then, with r²SCAN, the best at each charge that the defect held. A relaxation stops, often at its first step in the second functional, once it is predicted to gain under 4 meV more in the first or 8 meV in the second, and that gain is counted. One that runs out of steps may have up to 50 meV left. The size correction (after Kumagai and Oba) uses a static permittivity of 6.2 to 7.1 by axis.", "Each charge's spin was chosen at a k-point that splits degenerate levels, and in PBEsol unless another came close there, so a higher one may be the true one. Only its likeliest places were calculated, so a lower one may have been missed. Only the nearest neighbours are listed, so longer bonds may be left out.", "The remaining notes are on the crystal's structure and ground state.", "The gap in r²SCAN is typically 20 to 30% too narrow, by our tests."], "caution": "Some of these results are doubtful; see the notes after them.", "values": {"stable_charges": null, "transition_levels": null, "formation_energy_with_fermi_level_at_valence_band_top_eV": null, "formation_energy_with_fermi_level_in_mid_gap_eV": null}, "structure": {"cell": {"a": 5.97, "b": 11.368, "c": 11.376, "beta": 103.67}, "sites": [["Rb", "4e", 0.2103, 0.0995, 0.416], ["Rb", "4e", 0.2504, 0.0977, 0.0175], ["Sb", "4e", 0.3695, 0.6902, 0.7193], ["B", "4e", 0.0989, 0.1666, 0.7073], ["B", "4e", 0.2423, 0.7405, 0.4468], ["B", "4e", 0.3332, 0.5237, 0.2046], ["O", "4e", 0.0155, 0.736, 0.9015], ["O", "4e", 0.0479, 0.6526, 0.7068], ["O", "4e", 0.1507, 0.0499, 0.6631], ["O", "4e", 0.2907, 0.641, 0.1806], ["O", "4e", 0.3094, 0.2276, 0.7701], ["O", "4e", 0.3078, 0.6614, 0.5416], ["O", "4e", 0.4159, 0.7153, 0.8979], ["O", "4e", 0.4506, 0.5175, 0.7403]], "relaxed_in": "r²SCAN", "starting_structure": "a measured one from the Crystallography Open Database"}, "ground_state": {"method": "r²SCAN", "program": "our DFT code", "energy_above_hull_meV_per_atom": 0, "magnetic_order": "none"}, "notes_on_the_results": {"notes": ["The band edges are HSE06's, by our DFT code, 5.7 eV apart. Aligned by the mean electrostatic potential, HSE06's valence-band top lies 0.85 eV below r²SCAN's, and its conduction-band bottom 0.36 eV above r²SCAN's, whose gap is 4.46 eV with the supercell's settings. These values leave out spin–orbit coupling, which hardly changes the ground state's gap. Unless it is said below, a deep level stays put while those edges move, so its depth changes by that edge's shift.", "The defect's levels aren't settled, since at a charge of +3 a run didn't finish or didn't settle.", "The study goes on without counting those runs of the defect, so none of the numbers below is settled. As the Fermi level rises through the gap, the defect's charge goes from +3 to +2, then 0, then −1. (+3/+2) lies 2.71 eV above the valence-band top and 2.96 eV below the conduction-band bottom. (+2/0) lies 3.49 eV above the valence-band top and 2.19 eV below the conduction-band bottom. It takes more than one electron at once (negative U), and there the charge +1 lies 0.38 eV higher. (0/−1) lies 5.64 eV above the valence-band top and 0.03 eV below the conduction-band bottom.", "At a charge of +3, it has 3 O at 1.33 to 1.40 Å, and 2 O atoms have moved 1.5 to 1.7 Å towards it. At a charge of +2, with one unpaired electron and 63% of the atoms' spin on one Sb and two O, it has 3 O at 1.34 to 1.38 Å, and 2 O atoms have moved 1.4 to 1.6 Å towards it. At a charge of 0, with one unpaired electron and 56% of the atoms' spin on one Sb, one O and two B, it has 1 O at 1.23 Å, and one O atom has moved 1.5 Å away from it. At a charge of −1, it has 1 O at 1.39 Å and 1 B at 1.68 Å, and one O atom has moved 1.6 Å off its site.", "Formation energy, not settled: 5.32 eV with the Fermi level in mid-gap (−3.05 eV at the valence-band top and 6.59 eV at the conduction-band bottom), under the conditions of growth that favour the defect most, with a chemical potential, counted from the element at 0 K, of −3.47 eV for B, in equilibrium with solid Rb₂B₄O₇ from the Materials Project, solid Sb₂O₃ from the Materials Project and solid RbSb₃O₅ (structure by analogy). Under the conditions that favour it least, it costs 1.76 eV more. Where the energy is below zero, the defect would form until it had moved the Fermi level.", "At a charge of +3 the defect can capture an electron from the conduction-band bottom, which frees 2.96 eV. Its luminescence isn't settled, since its levels aren't, so these numbers are only for information. The atoms then move, by 5.8 amu^½ Å in mass-weighted distance, and give 1.71 eV to phonons, so the emission peaks at 1.25 eV. Of that relaxation, 0.37 eV is the correction for the cell's size, mostly for the ions' polarisation beyond it. The motion and its forces are only those within the cell. By the forces that set off that motion, the phonons' mean energy is 57 meV, and so the Huang–Rhys factor is 30. That makes the band 0.73 eV wide at half its height in the cold, and 0.82 eV at 300 K. The two states' parabolas cross 0.23 eV up, which is the classical barrier to capture without light. Any error in HSE06's gap passes into these energies.", "At a charge of +3 at least one starting structure didn't settle, or rearranged the whole cell, and is left out. (0/−1) lies inside r²SCAN's own conduction band, and is in the gap only if it really stays put while that edge moves to HSE06's."], "on_the_method": {"known_error": "This sort of defect wasn't checked systematically, but donors' levels deeper than 0.1 eV were 0.4 eV from measured ones on average, and anion vacancies' 0.6 eV; formation energies were 0.5 eV off for Schottky and Frenkel pairs, nearly all in halides, and a like calculation of neutral oxygen vacancies was 0.8 eV off."}}, "run_times": {"this_property": ["Our DFT code, r²SCAN single point (56 atoms, 16 k-points): 12 s on 16 vCPUs (Intel Xeon).", "Our DFT code, HSE06 single point with band energies (56 atoms, 8 k-points, bands at 1 k-point): 4.4 min on 32 vCPUs (Intel Xeon).", "Our DFT code, r²SCAN single point with band energies (56 atoms, 36 k-points, bands at 4 k-points): 16 s on 16 vCPUs (Intel Xeon).", "Our DFT code, r²SCAN DFPT Γ-point phonons, permittivity and Born charges with their ground state (56 atoms, 16 k-points, further k-points of its own for the field's response): 2.1 min on 16 vCPUs (AMD EPYC).", "pydefect, finite-size charge corrections, 15 runs: 2 to 3 s each on 4 vCPUs, summing to 32 s.", "Its runs, timed or not, include those on the perfect crystal, and any on an element, but not those behind its hull of competing phases."]}}